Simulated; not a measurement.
{"formula": "CrPO4", "space_group": "Pnma", "property": "electric field gradients and quadrupole couplings", "method": {"name": "r²SCAN+U (U = 1 eV on Cr)", "program": "dft", "known_error": "In our tests on 74 crystals, none a known magnet or with a U, 83 quadrupole couplings lay typically 10% from the measured ones, but small ones can be far off, and in four salts with nearly degenerate d orbitals Fe's Mössbauer splittings were mostly 1.6 to 3 times too large."}, "notes": ["The gradients are for atoms at rest. Vzz is the tensor's principal value of largest size. A coupling is the size of eQVzz/h, for the isotope's tabulated quadrupole moment Q (Stone, IAEA, INDC(NDS)-0833, 2021). A site's number counts its element's sites in the structure's order.", "The gradients are those of the magnetic state, whose order, uneven filling of the orbitals or slight distortion can give a site a gradient or an asymmetry that the structure's symmetry forbids. Where it makes a site's atoms differ, the largest is given. An NQR line leaves out the hyperfine field of that order, which would split it.", "The remaining notes are on the crystal's structure and ground state.", "In our tests on oxides, the gap in r²SCAN with a U missed measured ones by 0.5 eV on average, and was about as often too wide as too narrow.", "r²SCAN+U can choose the wrong magnetic order, or give one to a crystal that really has none."], "caution": "Some of these results are doubtful; see the notes after them.", "structure": {"cell": {"a": 9.739, "b": 5.619, "c": 4.694}, "sites": [["Cr", "4c", 0.2307, 0.25, 0.0521], ["P", "4c", 0.4127, 0.25, 0.6146], ["O", "4c", 0.0642, 0.25, 0.8202], ["O", "4c", 0.3884, 0.25, 0.2975], ["O", "8d", 0.1646, 0.5388, 0.2685]], "relaxed_in": "r²SCAN+U (U = 1 eV on Cr)", "starting_structure": "a calculated one from the Alexandria database"}, "values": {"sites": {"Cr": {"Vzz_1e21_V_per_m2": -5.09, "asymmetry": 0.12, "isotope": "53Cr", "quadrupole_coupling_size_MHz": 18.5, "highest_NQR_line_MHz": 9.26}, "P": {"Vzz_1e21_V_per_m2": 2.84, "asymmetry": 0.95}, "O1": {"Vzz_1e21_V_per_m2": 9.99, "asymmetry": 0.17, "Vzz_axis": "along a", "isotope": "17O", "quadrupole_coupling_size_MHz": 6.18, "highest_NQR_line_MHz": 1.84}, "O2": {"Vzz_1e21_V_per_m2": 9.9, "asymmetry": 0.22, "Vzz_axis": "towards a neighbouring P", "isotope": "17O", "quadrupole_coupling_size_MHz": 6.13, "highest_NQR_line_MHz": 1.82}, "O3": {"Vzz_1e21_V_per_m2": -9.4, "asymmetry": 0.69, "Vzz_axis": "at 83° to its shortest bond (to P)", "isotope": "17O", "quadrupole_coupling_size_MHz": 5.82, "highest_NQR_line_MHz": 1.62}}}, "ground_state": {"method": "r²SCAN+U", "program": "dft", "energy_above_hull_meV_per_atom": 28, "magnetic_order": "ferromagnetic", "kind_of_order_is_decided_in_this_method": false}, "notes_on_the_results": {"notes": ["By Löwdin's projections, O1's p orbital along the axis of Vzz holds 1.54 electrons, and the two across it 1.77 each on average; O2's p orbital along the axis of Vzz holds 1.54 electrons, and the two across it 1.77 each on average; O3's p orbital along the axis of Vzz holds 1.83 electrons, and the two across it 1.62 each on average. These counts move charge from anions to cations, so they compare only between sites with like neighbours, and to about 0.03 electron. In our tests such counts followed large changes of a gradient, but not always those of about 10%.", "Where the asymmetry is near 1, Vzz's sign and axis say little.", "The remaining notes are on the crystal's structure and ground state.", "The crystal lies 28 meV per atom above another structure of this formula, a measured one (COD 1544344) in space group Imma.", "The magnetic order is undecided, since the lowest states are too close to rank with confidence.", "The gap depends on the order: in r²SCAN+U and on the same k-points, another state, with opposed spins and no net moment, has a gap that is 0.15 eV wider."]}, "run_times": {"this_property": ["r²SCAN+U single point with electric field gradients (24 atoms, 144 k-points, spin-polarised): 17 s on 16 vCPUs (AMD EPYC).", "r²SCAN+U single point (24 atoms, 144 k-points, spin-polarised): 24 s on 16 vCPUs (AMD EPYC).", "Together these used 11 vCPU-minutes."]}}